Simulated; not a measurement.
{"subject": "Diffusion of one Cu adatom on Cu(100) under 1.5% of biaxial compression", "series": ["Adatoms on Cu(100) under 1.5% of biaxial compression, in which the adatom changes", "Cu adatoms on Cu(100), under strain, in which the biaxial strain changes"], "substrate": "The cell has Cu₈₀ and one adatom, in 9.92 × 9.92 Å at 90°, and is 22.6 Å high. It was cut from the fcc crystal (a = 3.561 Å in r²SCAN+rVV10), with close-packed rows along x, and its lowest 32 atoms are held. The clean slab was relaxed in each semilocal method, also from one random shake, which found nothing lower by over 0.02 eV. No other reconstruction was tried, whatever the real face does.", "method": {"r²SCAN+rVV10": "Plane-wave PAW in the DFT code, with a cutoff of 450 eV (the middle of a smooth one), 3 × 3 k-points centred on Γ, Gaussian smearing of 0.15 eV extrapolated to zero, and a dipole correction. Sites and saddles were run without spin, unless a test of each found a lower magnetic state. Each site and saddle is converged to 0.03 eV/Å on DFT's own forces, and each saddle's DFT curvature along its path is negative or nearly zero, unless a doubt says otherwise. Forces had an SCF tolerance of 1e-6 eV an atom, which is looser than the default. Each energy had the default, and the program's search for lower electronic states.", "PBEsol": "Converged in the same way at its own lattice constant (+0.1%), with a cutoff of 420 eV. Its points began at r²SCAN+rVV10's, and it had no search of its own for other sites or paths.", "RPBE": "Converged in the same way at its own lattice constant (+3.2%), with a cutoff of 420 eV. Its points began at r²SCAN+rVV10's, and it had no search of its own for other sites or paths.", "search": "The learned potential PET-MAD-S v1.6.0 and then PET-OMAD-S v1.0.0, corrected to this case's 9 r²SCAN+rVV10 points, proposed the structures. From 3 unlike places it found 1 site and traced 1 path between sites, and 2 exchanges with one surface atom, of which DFT followed the lowest if it came within about 0.6 eV of the hops. Every energy here is DFT's, but which sites a saddle joins, and the stability of each point in other directions, rest on that corrected potential.", "left_out": "The energies have no zero-point or thermal part, and no spin–orbit coupling. The cell is neutral, and the surface has no defects but those named."}, "known_errors": ["No measurement on a strained, capped, alloyed or partly covered metal was compared. Against 87 measured barriers on flat faces, mostly of metals, r²SCAN+rVV10's median error is 26% (0.08 eV), more often too high than too low, which misses our mark of 20%. Between cases that share an adatom or a substrate and differ by over 0.1 eV, it has the right order in 169 of 186 pairs, with a mean error of 47% of the mean difference. The measurements have errors too, and those of different laboratories sometimes differ severalfold. On the 67 that all three have, the median errors are 25% in r²SCAN+rVV10, 26% in PBEsol and 19% in RPBE.", "Against 26 measured adsorption energies of metal atoms, nearly all on metals, r²SCAN+rVV10's median error is 26% (0.53 eV; always guessing the measured median gives 15%), and it binds too strongly in 21. That misses our mark of 10%.", "A harder search from other starts, begun on another potential, was made for 24 random cases of this sort. It changed none of 31 barriers by over 0.03 eV, and 2 more had a value in only one of the searches. Rearranged structures are only met by chance, and it met one over 0.1 eV below the usual search's lowest in 1 of those cases. In one its lowest site was 1.6 eV (20%) higher.", "In 15 random cases on flat metals, two more layers with a finer k-mesh and more vacuum changed barriers by a mean of 0.01 eV (2% of their mean size) and at most 0.03 eV, and adsorption energies by a mean of 0.04 eV (1% or less of their mean size) and at most 0.14 eV. In 1 case the larger cell gave no barrier. In one more the two cells' lowest sites were unlike structures, 2.8 eV apart.", "In 11 random cases on flat metals, a wider cell changed barriers by a mean of 0.01 eV (3% of their mean size) and at most 0.07 eV, and adsorption energies by a mean of 0.04 eV (1% of their mean size) and at most 0.11 eV. In one more the two cells' lowest sites were unlike structures, 1.1 eV apart."], "meanings": "An adsorption energy is from the clean slab and the free atom, and is negative where the atom binds. A barrier for hopping is the highest saddle on the lowest route that was found from the adatom's lowest site to a copy of it, less that site's energy. A structure counts as rearranged, and not as a site, if an atom of the slab has left its place, or if the adatom lies over 2 Å below where it would touch the slab from above (by covalent radii). In an exchange the adatom takes a surface atom's place, and that atom becomes the adatom. Its barrier also counts from the lowest site.", "energies_eV": {"barrier for hopping, in the easiest direction": {"r²SCAN+rVV10": 0.578, "PBEsol": 0.586, "RPBE": 0.477}, "barrier for exchange with a surface atom": {"r²SCAN+rVV10": 1.07, "PBEsol": 1.077, "RPBE": 0.897}, "adsorption energy": {"r²SCAN+rVV10": -3.402, "PBEsol": -3.35, "RPBE": -2.477}}, "agreement_between_methods": ["The barrier for hopping spans 0.109 eV among these 3 methods, or 20% of their mean size.", "The adsorption energy spans 0.925 eV among these 3 methods, or 30% of their mean size.", "Of the easiest hop and exchange, the easiest hop is lower in r²SCAN+rVV10, PBEsol and RPBE.", "They agree on the sign of each energy that more than one of them gives."], "rates_per_second": {"about": "At 25, 100, 250 and 400 °C, for crossing one copy of that saddle from the site that its barrier counts from, by transition-state theory with no tunnelling or recrossing. Every method takes r²SCAN+rVV10's prefactors, which treat the adatom alone, on a held slab, as a quantum harmonic oscillator. The prefactors haven't been checked against measurements, and an error of 0.1 eV in a barrier changes a rate 49-fold at 25 °C and 5.6-fold at 400 °C.", "hopping, in the easiest direction": {"prefactor": "3.6e12, 3.6e12, 3.6e12, 3.6e12 (from vibrations of 3.7, 3.7 and 5.2 THz at the site, and 3.5 and 5.7 THz across the saddle)", "r²SCAN+rVV10": "6.1e2, 5.6e4, 9.7e6, 1.7e8", "PBEsol": "4.5e2, 4.4e4, 8.1e6, 1.5e8", "RPBE": "3.1e4, 1.3e6, 9.1e7, 9.6e8", "fastest_over_slowest": "70, 30, 11, 6.5"}, "exchange with a surface atom": {"prefactor": "3.6e12, 3.6e12, 3.6e12, 3.6e12 (assumed to be that for hopping in the easiest direction, so these rates may be tenfold off or more)", "r²SCAN+rVV10": "3.0e-6, 1.3e-2, 1.8e2, 3.5e4", "PBEsol": "2.3e-6, 1.0e-2, 1.5e2, 3.1e4", "RPBE": "2.5e-3, 2.8e0, 8.2e3, 6.9e5", "fastest_over_slowest": "1.1e3, 2.7e2, 54, 22"}}, "routes_in_r²SCAN+rVV10": {"barrier for hopping, in the easiest direction": "Routes of this height span the whole plane. On the corrected potential one of them has 1 move, of 2.5 Å, and advances by (0.0, 2.5) Å.", "barrier for exchange with a surface atom": "On the corrected potential the Cu atom that is pushed out ends 3.5 Å from where the adatom was."}, "sites_and_saddles_in_r²SCAN+rVV10": {"lowest site": {"place": "a fourfold hollow", "nearest_neighbours_A": "3 Cu at 2.38, 1 Cu at 2.39", "height_over_the_clean_slab's_outermost_atom_A": 1.62, "most_displaced_atom_of_the_slab": "Cu, by 0.04 Å", "adatom's_Bader_charge_e": -0.02, "adatom's_Hirshfeld_moment_muB": 0.0, "change_in_the_work_function_eV": -0.16, "atoms_around_the_adatom_A": "Cu 0.00 0.00 0.00; Cu 1.25 1.25 -1.59; Cu -1.26 1.25 -1.59; Cu 1.25 -1.26 -1.59; Cu -1.26 -1.26 -1.59; Cu 0.00 0.00 -3.41; Cu 0.00 2.48 -3.39; Cu 2.47 0.00 -3.39; Cu 0.00 -2.48 -3.39"}, "saddle of the hop": {"energy_over_the_lowest_site_eV": 0.578, "place": "a bridge", "nearest_neighbours_A": "2 Cu at 2.28", "height_over_the_clean_slab's_outermost_atom_A": 1.85, "most_displaced_atom_of_the_slab": "Cu, by 0.06 Å", "adatom's_Bader_charge_e": 0.01, "adatom's_Hirshfeld_moment_muB": 0.0, "change_in_the_work_function_eV": -0.23, "adatom's_rough_share_of_the_motion_along_the_path": 0.94, "atoms_around_the_adatom_A": "Cu 0.00 0.00 0.00; Cu 1.28 0.00 -1.89; Cu -1.28 0.00 -1.89; Cu -1.23 2.45 -1.80; Cu 1.23 -2.45 -1.80; Cu 1.23 2.45 -1.80; Cu -1.23 -2.45 -1.80; Cu 0.00 1.25 -3.65; Cu 0.00 -1.25 -3.65; Cu 3.73 0.00 -1.85; Cu -3.73 0.00 -1.85"}, "saddle of the exchange": {"energy_over_the_lowest_site_eV": 1.07, "nearest_neighbours_A": "2 Cu at 2.28, 1 Cu at 2.30, 1 Cu at 2.48", "height_over_the_clean_slab's_outermost_atom_A": 1.05, "most_displaced_atom_of_the_slab": "Cu, by 1.56 Å, with its neighbours 2 Cu at 2.28, 1 Cu at 2.30, 1 Cu at 2.48 Å", "adatom's_Bader_charge_e": -0.04, "adatom's_Hirshfeld_moment_muB": 0.0, "change_in_the_work_function_eV": 0.03, "adatom's_rough_share_of_the_motion_along_the_path": 0.45, "atoms_around_the_adatom_A": "Cu 0.00 0.00 0.00; Cu -0.94 1.78 -1.08; Cu 1.78 -0.94 -1.08; Cu -1.62 -1.62 0.00; Cu 1.60 1.60 -1.01; Cu 0.36 0.36 -2.73; Cu -2.09 0.47 -2.82; Cu 0.47 -2.09 -2.82; Cu -3.40 -0.68 -1.08; Cu -0.68 -3.40 -1.08; Cu -1.98 -1.99 -2.73; Cu -3.37 1.75 -1.07; Cu 1.75 -3.37 -1.07; Cu 0.41 2.87 -2.83; Cu 2.87 0.41 -2.83"}}, "clean_surface": {"work_function_eV": {"r²SCAN+rVV10": 4.64, "PBEsol": 4.67, "RPBE": 4.32}, "top_layer's_d_band_centre_from_the_Fermi_level_eV": {"r²SCAN+rVV10": {"Cu": -2.54}}}, "free_atom": {"moment_muB": {"r²SCAN+rVV10": 1.0, "PBEsol": 1.0, "RPBE": 1.0}}, "run_times": ["r²SCAN+rVV10 relaxation of a bulk metal in the DFT code (1 atoms): 8 s on 8 vCPUs (AMD EPYC).", "r²SCAN+rVV10 relaxation of a clean slab (80 atoms): 369 s on 16 vCPUs (AMD EPYC).", "search for sites and paths on the learned potential PET-MAD-S v1.6.0 (81 atoms): 281 s on 8 vCPUs (AMD EPYC).", "r²SCAN+rVV10 single points that steer the search in the DFT code (81 atoms): 178 s on 16 vCPUs (AMD EPYC).", "search for sites and paths on the learned potential PET-OMAD-S v1.0.0, corrected to the DFT points so far, 2 runs (81 atoms): 155 to 170 s each on 8 vCPUs (AMD EPYC).", "r²SCAN+rVV10 points that settle a minimum, and its search for lower states, in the DFT code (81 atoms): 734 s on 16 vCPUs (AMD EPYC).", "r²SCAN+rVV10 points that settle a saddle, and its search for lower states, in the DFT code, 2 runs (81 atoms): 516 to 571 s each on 16 vCPUs (AMD EPYC).", "r²SCAN+rVV10 single point of a clean slab, with the search for lower states, in the DFT code (80 atoms): 516 s on 16 vCPUs (AMD EPYC).", "r²SCAN+rVV10 states of a free atom in the DFT code (1 atoms): 31 s on 8 vCPUs (AMD EPYC).", "r²SCAN+rVV10 single points for the adatom's vibrations in the DFT code, 2 runs (81 atoms): 192 to 216 s each on 16 vCPUs (AMD EPYC).", "PBEsol relaxation of a bulk metal in the DFT code (1 atoms): 7 s on 8 vCPUs (AMD EPYC).", "PBEsol relaxation of a clean slab, 2 runs (80 atoms): 28 to 242 s each on 16 vCPUs (AMD EPYC).", "PBEsol single point of a clean slab, with the search for lower states, in the DFT code (80 atoms): 342 s on 16 vCPUs (AMD EPYC).", "PBEsol states of a free atom in the DFT code (1 atoms): 11 s on 8 vCPUs (AMD EPYC).", "PBEsol points that settle a minimum, and its search for lower states, in the DFT code (81 atoms): 263 s on 16 vCPUs (AMD EPYC).", "PBEsol points that settle a saddle, and its search for lower states, in the DFT code, 2 runs (81 atoms): 248 to 270 s each on 16 vCPUs (AMD EPYC).", "RPBE relaxation of a bulk metal in the DFT code (1 atoms): 6 s on 8 vCPUs (AMD EPYC).", "RPBE relaxation of a clean slab, 2 runs (80 atoms): 22 to 337 s each on 16 vCPUs (AMD EPYC).", "RPBE single point of a clean slab, with the search for lower states, in the DFT code (80 atoms): 310 s on 16 vCPUs (AMD EPYC).", "RPBE states of a free atom in the DFT code (1 atoms): 11 s on 8 vCPUs (AMD EPYC).", "RPBE points that settle a minimum, and its search for lower states, in the DFT code (81 atoms): 303 s on 16 vCPUs (AMD EPYC).", "RPBE points that settle a saddle, and its search for lower states, in the DFT code, 2 runs (81 atoms): 342 to 388 s each on 16 vCPUs (AMD EPYC)."]}